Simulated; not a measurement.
{"formula": "VO2", "space_group": "P4_2/mnm", "property": "refractive index and optical absorption", "method": {"name": "r²SCAN+U by independent particles, moved to HSE06's gap, without excitons, local fields, phonons or spin–orbit coupling", "program": "dft", "known_error": "We have no test on magnets, and in our tests on 54 other crystals with direct gaps over 1.2 eV, it missed the refractive index measured below the gap by 3% on average."}, "notes": ["HSE06 can hold up moments and open a false gap in a compound that is really a metal, as many with one d electron or a mixed valence are.", "The onsets share the error of HSE06's gap. In our tests on seven magnetic oxides of Ti or V, HSE06's gap was 0.9 to 2.2 eV wider than the measured one.", "The remaining notes are on the crystal's structure and ground state.", "A measured crystal that otherwise matches it is reported with a distortion to a lower symmetry, which the calculated one lacks.", "r²SCAN+U can choose the wrong magnetic order, or give one to a crystal that really has none.", "A U can give moments to a compound with one d electron that really has none, as it does the metal SrVO₃, and VO₂, whose ions really pair."], "caution": "Some of these results are doubtful; see the notes after them.", "values": {"refractive_index_at_long_wavelengths": 2.71, "electronic_permittivity": 7.32, "refractive_index_at_589_nm": 3.12, "refractive_index_at_589_nm_by_polarisation": {"across c": 3.21, "along c": 2.93}, "birefringence_at_long_wavelengths": 0.15, "birefringence_at_589_nm": 0.322, "abbe_number": null, "onset_of_direct_absorption_at_1_per_μm_eV": 2.17, "onset_above_band_gap_eV": 0.24, "onset_of_direct_absorption_at_10_per_μm_eV": 2.49, "direct_absorption_at_589_nm_per_μm": 0, "efficiency_of_an_ideal_solar_cell_0.5_μm_thick_by_direct_absorption_percent": 16.7}, "measured": ["Measured: electronic permittivity 9 (rutile, along c, 353 K, metallic phase, free-carrier contribution excluded, infrared lattice modes).", "Measured on VO2 (P42/mnm): refractive index 2.96 (film, at 633 nm, 341 K, metallic state, at transition).", "Measured on VO2 (P42/mnm): refractive index 2.16 (film, at 1540 nm, metallic state, above the transition near 61 C, spectroscopic ellipsometry).", "Measured on VO2 (P42/mnm): refractive index 1.57 (film, at 1000 nm, 341 K, metallic state, at transition).", "Measured on VO2 (rutile, P42/mnm): refractive index 1.627 (film, at 1500 nm, 338 K, metallic phase, CVD at 525 °C, 0.2 L/min O2, transmittance and reflectance fit).", "Measured on VO2 (rutile, P42/mnm): refractive index 1.332 (film, at 1500 nm, 338 K, metallic phase, CVD at 550 °C, 0.6 L/min O2, transmittance and reflectance fit).", "Measured on VO2 (tetragonal rutile-like, P42/mnm): refractive index 2 (film, at 633 nm, metallic phase, above 340 K transition)."], "structure": {"cell": {"a": 4.448, "c": 2.997}, "sites": [["V", "2a", 0, 0, 0], ["O", "4f", 0.2985, 0.2985, 0]], "relaxed_in": "r²SCAN+U (U = 1 eV on V)", "starting_structure": "a calculated one from the Alexandria database"}, "ground_state": {"method": "r²SCAN+U", "program": "dft", "energy_above_hull_meV_per_atom": 9, "magnetic_order": "ferromagnetic", "kind_of_order_is_decided_in_this_method": false}, "notes_on_the_results": {"notes": ["Every transition is moved up by 1.43 eV, which makes the least direct gap 2.15 eV, as in HSE06. The band gap in HSE06 is 1.93 eV, and without phonons nothing is absorbed between the two. The calculated cell, of 12 atoms, is nearly 2 copies of a smaller one, whose bands it folds together, so the least direct gap here may be an indirect gap of that smaller cell.", "The transition across r²SCAN+U's least direct gap is weak: its Kane energy 2|p|²/m is 0.03 eV, as a mean over polarisations (0.04 across c and 0.00 along c). The first transition at that point whose mean Kane energy is 1 eV or more lies 2.45 eV higher.", "The polarisations' onsets lie close together: their spread, from where one reaches 1 per μm to where all do, is 0.05 eV.", "Up to 9 eV, the mean ε₂, smoothed by 0.1 eV, has peaks of 3.9 at 2.9 eV, 6.5 at 3.9 eV and 11 at 5.1 eV.", "The mean index rises by 0.2416 from 656 to 486 nm, for an Abbe number of 8.8, which doesn't count, since the crystal absorbs at or near those wavelengths.", "Sunlight (AM1.5G) offers 16.3 mA/cm² above the band gap of 1.93 eV, of which a film 500 nm thick on a mirror, with no reflection at its front, absorbs 11.2 by direct transitions. With only the radiative loss of a perfect absorber with that gap, a film's efficiency would be 16.7%. That is as uncertain as the absorption near the edge.", "The shift exceeds the gap that it corrects, so the strength of the absorption near the edge is uncertain. Where that absorption is strong, the index is uncertain too, even at long wavelengths. In a magnet one shift for all transitions is crude, and those within an ion's own shell, which colour many such crystals, are missing. Its magnetic order, with its orbitals, has less symmetry than the given structure, and so adds to any difference between polarisations. Domains, or warmth, would average that part out.", "The order of its spins splits polarisations that the given structure makes alike, so the spread of the onsets is unsure, and the birefringence may owe something to that order.", "The remaining notes are on the crystal's structure and ground state.", "The crystal's relaxation began in space group Imma with 12 atoms in the primitive cell, and ended within 0.03 Å of the higher symmetry of space group P4_2/mnm.", "The crystal lies 9 meV per atom above another structure of this formula, one from our own calculations in space group P2_1/c.", "The magnetic order is undecided, since the lowest states are too close to rank with confidence.", "The gap depends on the order: in r²SCAN+U and on the same k-points, another state, with opposed spins and no net moment, has a gap that is 0.41 eV wider.", "A distortion to a lower symmetry strains the crystal by up to 0.3% and shifts atoms by up to 0.08 Å, which is averaged out in the structure that is given."]}, "run_times": {"this_property": ["HSE06 single point with band energies (12 atoms, 75 k-points, bands at 10 k-points, spin-polarised): 41 s on 16 vCPUs (AMD EPYC).", "r²SCAN+U single point with independent-particle optics (12 atoms, 350 k-points, 102 bands, k·p interpolation between the k-points, spin-polarised): 36 s on 16 vCPUs (AMD EPYC).", "r²SCAN+U single point with independent-particle optics (12 atoms, 350 k-points, 1 k-point for the optics, 36 empty bands, spin-polarised): 27 s on 16 vCPUs (Intel Xeon).", "Together these used 28 vCPU-minutes."]}}